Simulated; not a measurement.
{"formula": "BiSbSe3", "space_group": "Pnma", "property": "point defect", "of": {"defect": "interstitial Bi"}, "method": {"name": "HSE06 supercell at one k-point, with the atoms held where r²SCAN+rVV10 left them after a search in PBEsol, and corrected for its size", "program": "VASP 6.6.1, with our DFT code for the band gap and the permittivities, and pydefect 0.10.1 for the correction", "known_error": "This sort of defect wasn't checked systematically, but donors' levels deeper than 0.1 eV were 0.3 eV from measured ones on average, and anion vacancies' 0.5 eV."}, "notes": ["Charges from +3 to +1 were calculated, in a supercell of 60 atoms whose images lie 11.6 Å apart. There, at one mean-value k-point, away from Γ, VASP relaxed 13 defect structures with PBEsol, and then, with r²SCAN+rVV10, the best at each charge that the defect held. A relaxation stops, often at its first step in the second functional, once it is predicted to gain under 4 meV more in the first or 8 meV in the second, and that gain is counted. One that runs out of steps may have up to 50 meV left. The size correction (after Kumagai and Oba) uses a static permittivity of 16 to 128 by axis.", "The remaining notes are on the crystal's structure and ground state.", "The ground state's band edges weren't searched for again with spin–orbit coupling, so its gap with that may be too wide. The ground state's two gaps alone don't show whether spin–orbit coupling has inverted the bands.", "Without spin–orbit coupling, the gap in r²SCAN+rVV10 of a compound of Pb, Bi or Po can be far wider than the real one, as it is in PbTe and Bi₂Te₃.", "With spin–orbit coupling a gap in r²SCAN+rVV10 is usually too narrow, unless the bands are inverted, so it needn't be nearer the real one than the gap without."], "caution": "Some of these results are doubtful; see the notes after them.", "structure": {"cell": {"a": 11.902, "b": 4.065, "c": 11.578}, "sites": [["Bi", "4c", 0.0098, 0.25, 0.1671], ["Sb", "4c", 0.3517, 0.25, 0.9546], ["Se", "4c", 0.0543, 0.25, 0.6293], ["Se", "4c", 0.2105, 0.25, 0.3049], ["Se", "4c", 0.3728, 0.25, 0.5556]], "relaxed_in": "r²SCAN+rVV10", "starting_structure": "a calculated one from the Materials Project"}, "values": {"host_band_gap_eV": 1.34, "stable_charges": null, "transition_levels": [{"charges": "+3/+1", "above_valence_band_eV": 0.81, "below_conduction_band_eV": 0.53}, {"charges": "+1/0", "above_valence_band_eV": null, "below_conduction_band_eV": null}]}, "ground_state": {"method": "r²SCAN+rVV10", "program": "our DFT code", "energy_above_hull_meV_per_atom": 5, "magnetic_order": "none"}, "notes_on_the_results": {"notes": ["VASP then ran HSE06 on three of the defect's structures and on the perfect cell, with the atoms held. Those are the states that were stable in r²SCAN or might become so, and the hybrid hasn't tested any other charge. The valence-band top is the perfect cell's highest level, moved by r²SCAN's step from its k-point to the true top, and the gap of 1.3 eV is HSE06's by our DFT code. These values leave out spin–orbit coupling, which narrows the ground state's gap by 0.29 eV.", "The study in r²SCAN has these doubts. No charge more negative than +1 was calculated. The defect may rearrange again to take more carriers, so which of those are stable isn't known. The hybrid ran only on its structures, so a level beside a charge of 0 isn't settled here either.", "As the Fermi level rises through the gap, the defect's charge seems to go from +3 to +1, then 0. (+3/+1) lies 0.81 eV above the valence-band top and 0.53 eV below the conduction-band bottom. It takes more than one electron at once (negative U), and there the charge +2 lies 0.19 eV higher. (+1/0) is shallow: no supercell had that charge, and a hydrogen-like model with a calculated band mass of 0.42 free-electron masses binds it by under 0.01 eV. No negative state was found to be stable in the gap.", "Counting from the valence-band top, the study from r²SCAN+rVV10's energies, in the same gap, has (+3/+1) at 0.72 eV; (+1/0) shallow, under 0.01 eV from the conduction-band bottom by a hydrogen-like model. Not all of that study's levels are settled.", "At a charge of +3, it has 5 Se at 2.64 to 2.98 Å, and one Sb atom has moved 2.9 Å away from it. At a charge of +1, it has 4 Se at 2.69 to 3.02 Å and 1 Sb at 2.91 Å, and one Sb atom has moved 2.4 Å away from it.", "Where this defect's charge is +3 or +2, an atom has left its site, or a carrier lies some way off, so the defect has no clear centre. The size correction's point charge is then put at whichever of several places, among the defect's parts, makes the correction largest. One point charge describes so extended a defect only roughly, so those energies and their levels are less sure.", "No run was made at a charge of 0, so a deeper state there isn't ruled out. No run was made at a negative charge, since the search stops where PBEsol shows no level of the defect's own for more electrons, so such a state isn't ruled out. The search stops at a charge of +3, though the defect has more electrons to lose. So a level may be missing where the Fermi level is low.", "Only its likeliest places were calculated, so a lower one may have been missed. At a charge of +3 and +1 it has pushed one Sb so far that it may have taken that atom's site, and left that atom as the interstitial. The two may then cost less apart. Only the nearest neighbours are listed, so longer bonds may be left out."]}, "run_times": {"this_property": ["Our DFT code, r²SCAN single point (20 atoms, 20 k-points): 20 s on 4 vCPUs (Intel Xeon 6975P-C).", "Our DFT code, r²SCAN single point (20 atoms, 84 k-points): 15 s on 16 vCPUs (AMD EPYC).", "Our DFT code, r²SCAN single point with band energies, 3 runs (20 atoms, 20 k-points): from 13 s (bands at 22 k-points) to 21 s (bands at 54 k-points) on 16 vCPUs (AMD EPYC), summing to 50 s.", "Our DFT code, r²SCAN single point with band energies, 3 runs (20 atoms): from 18 s (20 k-points, bands at 10 k-points) to 28 s (32 k-points, bands at 4 k-points) on 4 vCPUs, summing to 72 s.", "Our DFT code, HSE06 single point with band energies (20 atoms, 32 k-points, bands at 3 k-points): 4.4 min on 32 vCPUs (AMD EPYC).", "Our DFT code, r²SCAN DFPT Γ-point phonons, permittivity and Born charges with their ground state (20 atoms, 40 k-points, further k-points of its own for the field's response): 49 min on 4 vCPUs (AMD EPYC 7R43).", "pydefect, finite-size charge corrections, 19 runs: 3 to 4 s each on 4 vCPUs, summing to 64 s.", "Its runs, timed or not, include those on the perfect crystal, and the semilocal search for the defect's structures."]}}